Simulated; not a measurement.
{"formula": "EuRu4P12", "space_group": "Im-3", "property": "Mössbauer parameters", "of": {"nucleus": "151Eu"}, "method": {"name": "r²SCAN", "program": "dft", "known_error": "In our tests its isomer shifts missed 26 measured ones by 1.3 mm/s on average, of a range of 14."}, "notes": ["The parameters are for atoms at rest. Velocities are for the γ ray of 21.54 keV.", "The isomer shift is against EuF₃, from the density at the nucleus by a straight line that is fitted to the measured shifts of 26 sites. It spreads the shifts of Eu(II) about half as widely again as they are measured. For Eu(III) it has held only in oxides and a fluoride. Beside Cl and Br, r²SCAN left that ion partly divalent, and its shift 4 mm/s too low.", "In a metal, Eu that is really trivalent or of intermediate valence can come out too nearly divalent, with a shift that is several mm/s too low.", "The remaining notes are on the crystal's structure and ground state.", "r²SCAN puts Eu's filled 4f levels too high, which narrows the gap of a compound of divalent Eu or closes it, and its volume can be 5% too small.", "r²SCAN can choose the wrong magnetic order in a metal."], "values": {"sites": {"Eu": {"isomer_shift_mm_per_s": -8.6, "quadrupole_coupling_mm_per_s": 0}}}, "structure": {"cell": {"a": 8.068}, "sites": [["Eu", "2a", 0, 0, 0], ["Ru", "8c", 0.25, 0.25, 0.25], ["P", "24g", 0, 0.1432, 0.3587]], "relaxed_in": "r²SCAN", "starting_structure": "a calculated one from the Materials Project"}, "ground_state": {"method": "r²SCAN", "program": "dft", "energy_above_hull_meV_per_atom": 0, "magnetic_order": "ferromagnetic"}, "notes_on_the_results": {"notes": ["No hyperfine field is given, since in our tests at Eu and Gd its contact part was 3 to 8 times the whole measured field."]}, "run_times": {"this_property": ["r²SCAN single point with electric field gradients, 2 runs (17 atoms, spin-polarised): 12 s (7×7×7 k-mesh) and 23 s (9×9×9 k-mesh) on 16 vCPUs (AMD EPYC)."]}}